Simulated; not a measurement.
{"formula": "YCoZn", "space_group": "C2/m", "property": "relaxed structure and formation energy", "method": {"name": "r²SCAN", "program": "dft", "known_error": "On magnetic metals in our tests, it missed measured formation enthalpies by 0.08 eV per atom and volumes by 2% on average. Its competing phases and elements may have used any of our builds. Put on one zero, their energies agreed within 0.13 meV per atom in nine of ten, but about one magnetic run in fifty ended in another state."}, "notes": ["A learned potential took the relaxation's first steps, and DFT finished it. No distortion of lower symmetry was looked for, except any that an order of spins or orbitals brings, so the crystal may be unstable against one.", "The hull is built from a list of measured and predicted phases of these elements, in the same method. Most of those were relaxed by a learned potential and then loosely by DFT, which in a few left the potential's cell as it was.", "In our tests the cohesive energies of 22 transition metals missed by 0.4 eV per atom on average, and a compound carries its elements' errors in proportion.", "The states at the Fermi level are averaged over about 0.1 eV.", "The formation energy is relative to hcp Y (ferromagnetic in r²SCAN, unlike the real metal; the moments lower that metal by about 40 meV per Y atom), ferromagnetic fcc Co (lower in r²SCAN than its usual form) and hcp Zn.", "r²SCAN puts the magnetic metals Cr, Fe and Co too low in energy beside many of their compounds, so one that has been made can seem unstable, most of all where that element is among its competing phases. In our tests, the formation energies of CoSb, Co₂P, Zr₂Co, HfCo₂, FeGe, FeSi and Cr₃Si lay about 0.1 to 0.2 eV per atom above measured ones, but those of Pt's alloys with Cr or Fe (CrPt₃, FePt, FePt₃ and Fe₃Pt) lay about as far below.", "r²SCAN can give a metal moments that are too large, or that the real one lacks, and can choose the wrong order."], "caution": "Some of these results are doubtful; see the notes after them.", "structure": {"cell": {"a": 9.936, "b": 4.311, "c": 6.924, "beta": 133.22}, "sites": [["Y", "4i", 0.054, 0, 0.3046], ["Co", "4i", 0.3522, 0, 0.2929], ["Zn", "4i", 0.3265, 0, 0.8961]], "relaxed_in": "r²SCAN", "before_relaxation": {"source": "a calculated one from the Alexandria database", "space_group": "C2/m", "cell": {"a": 9.913, "b": 4.021, "c": 6.863, "beta": 127.18}, "sites": [["Y", "4i", 0.0671, 0, 0.3155], ["Co", "4i", 0.3649, 0, 0.3259], ["Zn", "4i", 0.3108, 0, 0.9085]]}}, "values": {"formation_energy_eV_per_atom": -0.213, "energy_above_hull_meV_per_atom": 86, "cohesive_energy_eV_per_atom": 3.65, "band_gap_eV": 0.0, "states_at_fermi_level_per_eV_per_atom": 0.57, "unenhanced_sommerfeld_coefficient_mJ_per_K2_per_mol_of_atoms": 1.35, "density_g_per_cm3": 6.55, "volume_Å3_per_atom": 18.01, "magnetic_order": "ferromagnetic", "kind_of_order_is_decided_in_this_method": false, "net_moment_μB_per_formula_unit": 0.9, "dimensions_of_bonding": 3, "is_polar": false, "nearest_neighbours_Å": {"Co–Co": 2.31, "Co–Zn": 2.52, "Y–Co": 2.91}, "neighbours": {"Y": "6 Co at 2.91 to 3.25 Å, 6 Zn (1 at 2.99, 3 at 3.00 and 2 at 3.20 Å) and 4 Y (1 at 3.53, 2 at 3.56 and 1 at 3.57 Å)", "Co": "1 Co at 2.31 Å, 3 Zn (2 at 2.52 and 1 at 2.58 Å) and 6 Y at 2.91 to 3.25 Å", "Zn": "3 Co (2 at 2.52 and 1 at 2.58 Å), 1 Zn at 2.68 Å and 6 Y (1 at 2.99, 3 at 3.00 and 2 at 3.20 Å)"}, "lowest_mixture_of_other_formulas": [{"formula": "Y3Co8", "space_group": "Im-3m", "share_of_atoms": 0.458, "formation_energy_eV_per_atom": -0.14, "structure_is_by_analogy": true}, {"formula": "YZn2", "space_group": "Imma", "share_of_atoms": 0.375, "formation_energy_eV_per_atom": -0.453, "structure_is_by_analogy": true}, {"formula": "YZn", "space_group": "Pm-3m", "share_of_atoms": 0.167, "formation_energy_eV_per_atom": -0.385, "structure_is_from": "the Materials Project"}], "energy_above_that_mixture_meV_per_atom": 86}, "notes_on_the_results": {"notes": ["Another structure of this formula, one built by analogy with a form of YRhZn, in space group Pnma, lies 44 meV per atom above the crystal.", "The magnetic order is undecided, since the lowest states are too close to rank with confidence."]}, "run_times": {"relaxation_and_ground_state": ["The learned potential PET-OMat, first guess at the structure, which DFT may not use (6 atoms): 8 s on 4 vCPUs (AMD EPYC).", "r²SCAN single point, 8 runs (6 atoms): from 12 s (320 k-points, light settings) to 22 s (320 k-points, spin-polarised, light settings) on 4 vCPUs (AMD EPYC), summing to 2.3 min.", "r²SCAN single point, 17 runs (spin-polarised): from 7 s (12 atoms, 150 k-points, light settings) to 20 s (12 atoms, 432 k-points) on 16 vCPUs, summing to 3.7 min.", "r²SCAN relaxation, 3 runs (spin-polarised): from 13 s (6 atoms, 360 k-points, 4 steps) to 29 s (6 atoms, 384 k-points, 9 steps) on 16 vCPUs (AMD EPYC), summing to 61 s.", "r²SCAN relaxation, with its SCF unconverged (6 atoms, 360 k-points, spin-polarised): 1.9 min on 16 vCPUs (Intel Xeon).", "r²SCAN relaxation (6 atoms, 360 k-points, spin-polarised, 2 steps): 3.1 min on 16 vCPUs (AMD EPYC).", "r²SCAN single point (6 atoms, 300 k-points, spin-polarised, light settings): 2.9 min on 4 vCPUs (AMD EPYC).", "r²SCAN single point with band energies (6 atoms, 864 k-points, bands at 554 k-points, spin-polarised): 30 s on 16 vCPUs (AMD EPYC).", "Together these used 3.1 vCPU-hours."]}}